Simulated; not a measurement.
{"formula": "C13H19N3O2", "space_group": "P2_1", "property": "refractive index and optical absorption", "method": {"name": "r²SCAN+rVV10 by independent particles, moved to HSE06's gap, without excitons, local fields, phonons or spin–orbit coupling", "program": "dft", "known_error": "In our tests on three crystals of molecules or rare-gas atoms the refractive index was 6 to 9% too high, partly because their relaxed cells are denser than the measured ones."}, "notes": ["Local fields, which are strong in a molecule or a molecular ion, would lower the index most along its bonds, and can halve the birefringence, though they hardly changed a carbonate's.", "The onsets rest on HSE06's gap, which is too narrow in such crystals, and leave out excitons, which lower a real edge and so take back much of that error, or reverse it. In our two tests, that gap lay 0.3 and 0.4 eV above the measured edge of absorption.", "Coordinates of k are in the reciprocal axes of the conventional cell.", "The remaining notes are on the crystal's structure and ground state.", "In a crystal of molecules, the gap in r²SCAN+rVV10 was typically 35 to 45% narrower than by G₀W₀ in our tests."], "caution": "Some of these results are doubtful; see the notes after them.", "values": {"refractive_index_at_long_wavelengths": 1.64, "electronic_permittivity": 2.67, "refractive_index_at_589_nm": 1.66, "refractive_index_at_589_nm_by_polarisation": {"at 4° from a": 1.6, "nearly perpendicular to the ab plane": 1.65, "along b": 1.72}, "birefringence_at_long_wavelengths": 0.103, "birefringence_at_589_nm": 0.118, "abbe_number": 43, "onset_of_direct_absorption_at_1_per_μm_eV": 4.9, "onset_above_band_gap_eV": 0.05, "onset_of_direct_absorption_at_10_per_μm_eV": 4.9, "direct_absorption_at_589_nm_per_μm": 0, "efficiency_of_an_ideal_solar_cell_0.5_μm_thick_by_direct_absorption_percent": 0.0}, "structure": {"cell": {"a": 6.093, "b": 11.367, "c": 9.276, "beta": 106.13}, "sites": [["C", "2a", 0.0134, 0, 0.2083], ["C", "2a", 0.0265, 0.2112, 0.1384], ["C", "2a", 0.0781, 0.0992, 0.1225], ["C", "2a", 0.1082, 0.1066, 0.62], ["C", "2a", 0.085, 0.7527, 0.746], ["C", "2a", 0.0871, 0.64, 0.3154], ["C", "2a", 0.1322, 0.6575, 0.6423], ["C", "2a", 0.1609, 0.5349, 0.7098], ["C", "2a", 0.3172, 0.6231, 0.4319], ["C", "2a", 0.3274, 0.6913, 0.5755], ["C", "2a", 0.3501, 0.437, 0.9255], ["C", "2a", 0.4415, 0.4801, 0.0855], ["C", "2a", 0.4703, 0.3276, 0.8922], ["H", "2a", 0.0706, 0.2792, 0.0693], ["H", "2a", 0.1089, 0.0114, 0.6025], ["H", "2a", 0.077, 0.5855, 0.2166], ["H", "2a", 0.0661, 0.7319, 0.2778], ["H", "2a", 0.1645, 0.9571, 0.2816], ["H", "2a", 0.1676, 0.0745, 0.0409], ["H", "2a", 0.1635, 0.4689, 0.6239], ["H", "2a", 0.2732, 0.1315, 0.6946], ["H", "2a", 0.236, 0.8058, 0.797], ["H", "2a", 0.3139, 0.7858, 0.5501], ["H", "2a", 0.3469, 0.5291, 0.4556], ["H", "2a", 0.3565, 0.5619, 0.0995], ["H", "2a", 0.3455, 0.8425, 0.0799], ["H", "2a", 0.3749, 0.996, 0.8892], ["H", "2a", 0.4071, 0.3066, 0.773], ["H", "2a", 0.411, 0.4149, 0.1642], ["H", "2a", 0.4385, 0.2532, 0.9584], ["H", "2a", 0.454, 0.6543, 0.3871], ["H", "2a", 0.4902, 0.6777, 0.6605], ["O", "2a", 0.1097, 0.4113, 0.8924], ["O", "2a", 0.3699, 0.5306, 0.8271], ["N", "2a", 0.088, 0.3298, 0.3603], ["N", "2a", 0.0876, 0.1634, 0.4762], ["N", "2a", 0.1744, 0.2731, 0.4784]], "relaxed_in": "r²SCAN+rVV10", "starting_structure": "a measured one from the Crystallography Open Database"}, "ground_state": {"method": "r²SCAN+rVV10", "program": "dft", "energy_above_hull_meV_per_atom": 222, "magnetic_order": "none"}, "notes_on_the_results": {"notes": ["Every transition is moved up by 1.11 eV, which makes the least direct gap 4.90 eV, as in HSE06. The band gap in HSE06 is 4.85 eV, and without phonons nothing is absorbed between the two.", "The transition across r²SCAN+rVV10's least direct gap, at the zone-boundary point k = (0.5, 0, 0), is weak: its Kane energy 2|p|²/m is 0.43 eV, as a mean over polarisations. The first transition at that point whose mean Kane energy is 1 eV or more lies 1.66 eV higher. But absorption is strong just above that gap, so the transition across the least direct gap doesn't describe the edge.", "Some polarisation reaches 1 per μm at 4.90 eV, but from 5.13 to 5.31 eV none does, and only at 6.01 eV do they all. The first polarisation lies along b and the last perpendicular to the bc plane, 90° apart. In between, the strongest absorption falls back to 0.00 per μm, at 5.20 eV.", "Up to 12 eV, the mean ε₂, smoothed by 0.1 eV, has 5 peaks, of which the lowest in energy and the most prominent are 1.9 at 5.0 eV, 1.5 at 6.5 eV, 1.4 at 7.4 eV and 2.8 at 11.5 eV.", "A weaker band lies below the main absorption, and the onset at 1 per μm may be either's.", "The remaining notes are on the crystal's structure and ground state.", "Its volume ends 6% smaller than in the measured structure from which it began. The calculation leaves out thermal and zero-point expansion."]}, "run_times": {"this_property": ["HSE06 single point with band energies (74 atoms, 12 k-points, bands at 7 k-points): 41 s on 16 vCPUs (AMD EPYC).", "r²SCAN+rVV10 single point with independent-particle optics (74 atoms, 36 k-points, 18-point k-mesh for the optics, 260 bands, k·p interpolation between the k-points): 33 s on 16 vCPUs (AMD EPYC).", "r²SCAN+rVV10 single point with independent-particle optics (74 atoms, 36 k-points, 1 k-point for the optics, 106 empty bands): 29 s on 16 vCPUs (AMD EPYC).", "Together these used 27 vCPU-minutes."]}}